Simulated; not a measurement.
{"formula": "TaBTe", "space_group": "R-3m", "property": "one free layer's structure and bands, and the energy to peel it off the crystal", "method": {"name": "r²SCAN+rVV10", "program": "dft", "known_error": "In our tests its exfoliation energies lay within the wide scatter of measurements for three crystals and 35% under the one measurement for a fourth, and of gapless layers only graphene has been compared, whose work function it put 0.3 eV too low."}, "notes": ["The layer's values leave out spin–orbit coupling.", "The shortest contact between the crystal's layers is Te–Te.", "The layer was relaxed with about 14 Å of vacuum between its images, keeping its symmetry, and wasn't tested for distortions or unstable vibrations. Its cell is converged to about 0.3% by its stress, with any steps made between relaxations in fixed cells.", "The space group and the ground state are the bulk crystal's, as are the sizes of the errors in the later notes, though their warnings about the method hold for the layer too."], "values": {"exfoliation_energy_meV_per_Å2": 28.5, "exfoliation_energy_meV_per_atom": 45, "layer_band_gap_eV": 0.0, "layer_states_at_fermi_level_per_eV_per_atom": 0.16, "layer_work_function_eV": 4.14, "layer_magnetic_order": "none", "layer_thickness_between_outermost_nuclei_Å": 7.05, "layer_strain_when_freed_percent": 0.0, "layer_spacing_in_the_crystal_Å": 10.6, "shortest_contact_between_layers_Å": 4.03}, "structure": {"free_layer": {"layer_group_in_its_standard_setting": "p-3m1", "cell": {"a": 3.322, "b": 3.322, "gamma": 120.0}, "columns": ["element", "x", "y", "height_Å"], "atoms": [["Ta", 0.0, 0.0, -1.497], ["Ta", 0.0, 0.0, 1.497], ["B", 0.6667, 0.3333, -0.015], ["B", 0.3333, 0.6667, 0.015], ["Te", 0.3333, 0.6667, -3.526], ["Te", 0.6667, 0.3333, 3.526]], "relaxed_in": "r²SCAN+rVV10"}, "bulk_crystal": {"cell": {"a": 3.322, "c": 31.792}, "sites": [["Ta", "6c", 0, 0, 0.0471], ["B", "6c", 0, 0, 0.3338], ["Te", "6c", 0, 0, 0.2224]], "relaxed_in": "r²SCAN+rVV10", "starting_structure": "a calculated one from the Alexandria database"}}, "ground_state": {"method": "r²SCAN+rVV10", "program": "dft", "energy_above_hull_meV_per_atom": 70, "magnetic_order": "none"}, "run_times": {"this_property": ["r²SCAN+rVV10 single point, 5 runs (6 atoms, 2,023 k-points): 6 to 23 s each on 16 vCPUs (AMD EPYC), summing to 58 s.", "r²SCAN+rVV10 single point, 4 runs (6 atoms, 289 k-points, cell with vacuum): from 8 s to 18 s (spin-polarised) on 4 vCPUs (AMD EPYC), summing to 52 s.", "r²SCAN+rVV10 relaxation in a fixed cell, 2 runs (6 atoms, 289 k-points, cell with vacuum): 6 s (3 steps) and 6 s (4 steps) on 16 vCPUs (AMD EPYC).", "r²SCAN+rVV10 single point with band energies (6 atoms, 289 k-points, bands at 172 k-points, cell with vacuum): 6 s on 16 vCPUs (AMD EPYC).", "Together these used 24 vCPU-minutes."]}}